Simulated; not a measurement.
{"material": "amorphous Fe₄₅B₃₀Co₂₅", "nominal_atomic_percent": {"B": 30.0, "Co": 25.0, "Fe": 45.0}, "how_its_cells_were_made": "The learned potential PET-OMat-S 1.0 cooled 4 melts of about 100 atoms (starting temperature 2500 to 2700 K) at 69 to 75 K/ps, with its pressure corrected to DFT's, to 45% of their starting temperature, and then to 300 K in a few ps. VASP, in r²SCAN at one k-point, with collinear spin from a ferromagnetic start, then relaxed each glass's atoms and volume at 0 K. So fast a quench leaves more disorder than a real glass has, and the composition may really crystallise or unmix.", "cell": "Number 1 of 4. One cell's values scatter about the glass's.", "atoms_in_the_cell": {"B": 29, "Co": 25, "Fe": 44}, "structure": {"method": "A learned potential's quench, relaxed in r²SCAN by VASP.", "cubic_cell_side_angstrom": 9.789, "positions_angstrom": {"B": [[0.19, 0.47, 1.36], [2.7, 2.77, 8.87], [8.9, 7.29, 1.69], [8.47, 8.95, 6.5], [0.95, 5.32, 6.08], [9.58, 1.85, 6.43], [1.02, 8.84, 8.86], [0.9, 0.99, 5.28], [4.34, 4.8, 6.91], [7.83, 2.26, 6.54], [1.45, 9.4, 4.2], [6.24, 6.48, 3.47], [7.76, 3.73, 3.47], [2.34, 6.1, 8.53], [3.57, 7.3, 4.88], [6.49, 4.65, 9.1], [3.69, 0.17, 7.19], [6.82, 9.08, 7.26], [0.28, 0.58, 9.3], [9.58, 3.55, 0.19], [3.84, 4.51, 3.58], [6.14, 0.9, 3.86], [5.79, 5.99, 6.66], [0.03, 6.57, 2.98], [5.49, 3.42, 1.15], [4.35, 0.01, 0.12], [2.61, 7.64, 1.67], [2.85, 1.58, 2.26], [6.3, 1.69, 7.02]], "Co": [[0.04, 5.2, 1.36], [3.26, 6.49, 6.71], [7.94, 0.78, 8.01], [0.4, 0.07, 7.22], [8.78, 8.91, 0.48], [3.33, 6.21, 0.45], [4.92, 5.77, 4.99], [2.51, 5.27, 4.83], [1.2, 7.4, 7.39], [8.16, 3.55, 8.54], [0.79, 1.14, 3.1], [6.82, 2.13, 2.38], [6.47, 0.28, 0.65], [2.79, 1.22, 4.29], [4.07, 1.93, 0.56], [6.97, 7.51, 6.06], [5.83, 4.42, 3.04], [7.13, 0.35, 5.54], [2.32, 1.66, 6.65], [4.39, 4.1, 9.09], [5.34, 0.3, 8.2], [7.56, 5.78, 7.62], [4.59, 8.08, 1.04], [9.4, 9.32, 4.82], [8.6, 1.7, 0.45]], "Fe": [[6.8, 7.91, 1.9], [1.21, 3.15, 5.26], [8.22, 7.58, 3.93], [0.98, 7.13, 0.25], [2.03, 3.42, 3.08], [4.83, 8.27, 6.51], [3.29, 8.22, 8.6], [7.28, 5.26, 5.01], [6.28, 2.35, 9.26], [0.56, 2.48, 8.25], [1.79, 4.42, 0.01], [2.31, 4.23, 7.29], [1.42, 2.14, 0.79], [6.47, 2.75, 4.94], [5.73, 5.75, 1.03], [8.78, 7.89, 8.17], [4.53, 2.46, 3.22], [5.64, 8.48, 4.08], [3.66, 4.19, 1.58], [1.95, 5.84, 2.49], [2.42, 9.63, 1.13], [3.14, 8.65, 3.41], [6.19, 3.91, 7.06], [7.53, 3.94, 1.06], [4.32, 2.36, 7.51], [9.39, 3.05, 2.34], [2.48, 0.69, 8.76], [2.43, 8.97, 6.0], [0.67, 8.46, 2.47], [8.98, 4.0, 6.34], [9.17, 6.66, 6.05], [4.2, 6.54, 2.88], [6.42, 8.09, 9.1], [8.75, 2.08, 4.49], [3.92, 3.36, 5.36], [0.16, 5.31, 8.26], [9.71, 4.91, 4.12], [4.73, 0.8, 5.48], [7.99, 6.24, 0.07], [7.89, 5.66, 2.61], [1.27, 7.25, 4.65], [4.8, 0.29, 2.36], [8.07, 0.15, 2.81], [5.01, 6.24, 8.51]]}}, "density": {"method": "The volume that VASP's r²SCAN gave after the learned potential's quench.", "known_error": "Against 31 measured amorphous metals it was 3% high on average, and its root-mean-square error in a change was 9%.", "g_per_cm3": 7.51}}